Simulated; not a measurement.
{"formula": "LaFeTeO6", "space_group": "P-31c", "property": "relaxed structure and formation energy", "method": {"name": "r²SCAN+U (U = 2.5 eV on Fe)", "program": "dft", "known_error": "On oxides and halides with a U in our tests, it missed measured formation enthalpies by 0.03 eV per atom and volumes by 1% on average. Its competing phases and elements may have used any of our builds. Put on one zero, their energies agreed within 0.13 meV per atom in nine of ten, but about one magnetic run in fifty ended in another state."}, "notes": ["A learned potential took the relaxation's first steps, and DFT finished it. No distortion of lower symmetry was looked for, except any that an order of spins or orbitals brings, so the crystal may be unstable against one.", "The values with spin–orbit coupling rest on a further run, with no atom moved and the spins started along c. All the others leave it out.", "The hull is built from a list of measured and predicted phases of these elements, in the same method. Most of those were relaxed by a learned potential and then loosely by DFT, which in a few left the potential's cell as it was.", "The energies of the metals with a U, and of O₂, F₂ and Cl₂, each have a shift that is fitted to measured formation enthalpies.", "The relaxed crystal is itself among the listed phases, one from the Materials Project.", "Its gap is called direct or indirect in the zone of the magnetic cell, which is twice as large as the crystal's primitive cell and folds its bands.", "In our tests on oxides, the gap in r²SCAN with a U missed measured ones by 0.5 eV on average, and was about as often too wide as too narrow.", "r²SCAN+U can choose the wrong magnetic order, or give one to a crystal that really has none."], "structure": {"cell": {"a": 5.22, "c": 10.386}, "sites": [["La", "2b", 0, 0, 0], ["Fe", "2c", "1/3", "2/3", 0.25], ["Te", "2d", "2/3", "1/3", 0.25], ["O", "12i", 0.0144, 0.379, 0.645]], "relaxed_in": "r²SCAN+U (U = 2.5 eV on Fe)", "before_relaxation": {"source": "a calculated one from the Materials Project", "space_group": "P-31c", "cell": {"a": 5.269, "c": 10.429}, "sites": [["La", "2b", 0, 0, 0], ["Fe", "2c", "1/3", "2/3", 0.25], ["Te", "2d", "2/3", "1/3", 0.25], ["O", "12i", 0.013, 0.3769, 0.6443]]}}, "values": {"formation_energy_eV_per_atom": -2.197, "energy_above_hull_meV_per_atom": 0, "band_gap_eV": 2.73, "gap_is_direct": false, "least_direct_gap_eV": 2.79, "density_g_per_cm3": 5.67, "volume_Å3_per_atom": 13.62, "magnetic_order": "antiferromagnetic", "kind_of_order_is_decided_in_this_method": true, "net_moment_μB_per_formula_unit": 0.0, "formation_energy_with_spin_orbit_eV_per_atom": -2.189, "band_gap_with_spin_orbit_eV": 2.73, "dimensions_of_bonding": 3, "is_polar": false, "nearest_neighbours_Å": {"Te–O": 1.93, "Fe–O": 2.03, "La–O": 2.46}, "neighbours": {"La": "6 O at 2.46 Å [LaO₆ octahedron, angles 86 to 94°]", "Fe": "6 O at 2.03 Å [FeO₆ octahedron, angles 78 to 95°]", "Te": "6 O at 1.93 Å [TeO₆ octahedron, angles 83 to 95°]", "O": "1 Te at 1.93 Å, 1 Fe at 2.03 Å (Te–O–Fe 99°) and 1 La at 2.46 Å"}, "shortest_distances_of_other_pairs_Å": {"La–Fe": 3.98}, "lowest_mixture_of_other_formulas": [{"formula": "Fe2TeO6", "space_group": "P4_2/mnm", "share_of_atoms": 0.5, "formation_energy_eV_per_atom": -1.507, "structure_is_from": "the Materials Project"}, {"formula": "La2TeO6", "space_group": "P2_12_12_1", "share_of_atoms": 0.5, "formation_energy_eV_per_atom": -2.84, "structure_is_from": "the Materials Project"}], "energy_above_that_mixture_meV_per_atom": -24}, "notes_on_the_results": {"notes": ["Through its 6 O, La shares corners with 6 Fe and 6 Te. Through its 6 O, Fe shares edges with 3 Te, and corners with 6 La. Through its 6 O, Te shares edges with 3 Fe, and corners with 6 La.", "The formation energy is relative to double hcp La, Fe's fitted energy, trigonal Te and O₂'s fitted energy.", "Learned potentials relaxed some other structures of this formula and put them higher, and DFT didn't calculate them. The nearest is in space group Pc, and is estimated to lie about 195 meV per atom higher.", "Occupations of the d shells' natural orbitals, out of 1 for each spin, with U = 2.5 eV on Fe: Fe, majority 1.00 × 3, 0.99 × 2 and minority 0.26 × 2, 0.09 × 2, 0.07."]}, "run_times": {"relaxation_and_ground_state": ["The learned potential PET-OMat, first guess at the structure, which DFT may not use (18 atoms): 8 s on 4 vCPUs (AMD EPYC).", "r²SCAN+U single point, 8 runs (spin-polarised): from 13 s (18 atoms, 100 k-points, light settings) to 76 s (36 atoms, 96 k-points) on 4 vCPUs, summing to 4.3 min.", "r²SCAN+U single point, 4 runs (36 atoms, spin-polarised, light settings): from 9 s (24 k-points) to 20 s (48 k-points) on 16 vCPUs (AMD EPYC), summing to 54 s.", "r²SCAN+U relaxation, 2 runs (18 atoms, 48 k-points, spin-polarised, 6 steps): 16 to 69 s each on 4 vCPUs.", "r²SCAN+U single point, 2 runs (18 atoms, 48 k-points): 7 s (light settings) and 23 s (spin-polarised) on 4 vCPUs (AMD EPYC).", "r²SCAN+U search for the lowest filling of the orbitals (18 atoms, 12 k-points, spin-polarised, light settings): 44 s on 4 vCPUs (Intel Xeon Platinum 8375C).", "r²SCAN+U single point with band energies (36 atoms, 96 k-points, bands at 55 k-points, spin-polarised): 4 s on one H100 GPU.", "r²SCAN+U single point with band energies, 2 runs (36 atoms, spin-polarised): 15 s (16 k-points, bands at 15 k-points) and 42 s (96 k-points, bands at 31 k-points) on 16 vCPUs.", "r²SCAN+U single point with band energies, 2 runs (36 atoms, 96 k-points, spin-polarised): 91 s (bands at 20 k-points) and 2.4 min (bands at 10 k-points) on 4 vCPUs.", "r²SCAN+U+SOC single point with band energies (36 atoms, 16 k-points, bands at 15 k-points): 3.7 min on 16 vCPUs (AMD EPYC).", "Together these used 2.2 vCPU-hours and 4 s of an H100."]}}